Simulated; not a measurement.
{"formula": "CuGePS", "space_group": "R3m", "property": "point defect", "of": {"defect": "Ge on Cu's site"}, "method": {"name": "HSE06 supercell at one k-point, with the atoms held where r²SCAN left them after a search in PBEsol, and corrected for its size", "program": "VASP 6.6.1, with our DFT code for the band gap and the permittivities, and pydefect 0.10.1 for the correction", "known_error": "This sort of defect wasn't checked systematically, but donors' levels deeper than 0.1 eV were 0.3 eV from measured ones on average, and anion vacancies' 0.5 eV; those tests had no host whose gap r²SCAN closes."}, "notes": ["Charges from +3 to +1 were calculated, in a supercell of 48 atoms whose images lie 9.9 Å apart. There, at one mean-value k-point, away from Γ, VASP relaxed ten defect structures with PBEsol, and then, with r²SCAN, the best at each charge that the defect held. A relaxation stops, often at its first step in the second functional, once it is predicted to gain under 4 meV more in the first or 8 meV in the second, and that gain is counted. One that runs out of steps may have up to 50 meV left. The size correction (after Kumagai and Oba) uses a static permittivity of 11.7 to 13.2 by axis, from our DFT code's perturbation theory with r²SCAN. That functional gives this crystal next to no gap, so the permittivity is a rough one, from a coarse k-mesh that avoids the points of high symmetry.", "A shallow level's depth isn't the hybrid's own, since the model takes its mass and permittivity from the study in r²SCAN.", "The remaining notes are on the crystal's structure and ground state.", "r²SCAN puts Cu's and Ag's filled d levels too high, so such a compound's gap is typically 0.6 to 1.1 eV too narrow, and can close."], "caution": "Some of these results are doubtful; see the notes after them.", "values": {"host_band_gap_eV": 0.64, "stable_charges": [1, 0], "further_charges_may_be_stable": true, "transition_levels": [{"charges": "+1/0", "above_valence_band_eV": 0.62, "below_conduction_band_eV": 0.03, "kind": "shallow donor"}]}, "structure": {"cell": {"a": 3.747, "c": 18.463}, "sites": [["Cu", "3a", 0, 0, 0], ["Ge", "3a", 0, 0, 0.4928], ["P", "3a", 0, 0, 0.8798], ["S", "3a", 0, 0, 0.3731]], "relaxed_in": "r²SCAN", "starting_structure": "a calculated one, made by putting other elements into a structure from the Materials Project or the Crystallography Open Database and relaxing it with the learned potential PET-OMat"}, "ground_state": {"method": "r²SCAN", "program": "our DFT code", "energy_above_hull_meV_per_atom": 0, "magnetic_order": "none"}, "notes_on_the_results": {"notes": ["VASP then ran HSE06 on three of the defect's structures and on the perfect cell, with the atoms held. Those are the states that were stable in r²SCAN or might become so, and the hybrid hasn't tested any other charge. The valence-band top is the perfect cell's highest level, moved by r²SCAN's step from its k-point to the true top, and the gap of 0.6 eV is HSE06's by our DFT code.", "As the Fermi level rises through the gap, the defect's charge goes from +1 to 0. (+1/0) is shallow: no supercell had that charge, and a hydrogen-like model with a calculated band mass of 0.27 free-electron masses binds it by roughly 0.025 eV. No negative state was found to be stable in the gap.", "Counting from the valence-band top, the study from r²SCAN's energies, in the same gap, has (+3/+2) at 0.02 eV; (+2/+1) at 0.06 eV; (+1/0) shallow, about 0.025 eV from the conduction-band bottom by a hydrogen-like model.", "At a charge of +1, it has 2 S at 2.36 Å, 1 P at 2.61 Å and 2 Cu at 2.62 Å, where Cu had 1 P at 2.22 Å and 3 S at 2.28 Å (of which 1 S is now 3.64 Å away), and lies 1.5 Å off the site.", "No run was made at a charge of 0, so a deeper state there isn't ruled out. No run was made at a negative charge, since the search stops where PBEsol shows no level of the defect's own for more electrons, so such a state isn't ruled out. Not every starting structure settled in the search for a distortion that traps an electron at a charge of +3, so a lower state at a charge of +2 may have been missed.", "With so narrow a gap in r²SCAN the bands are far from parabolic, so the band mass is rough, and so is a shallow level's depth. Only the nearest neighbours are listed, so longer bonds may be left out."]}, "run_times": {"this_property": ["Our DFT code, r²SCAN single point, 2 runs (4 atoms): 5 s (108 k-points) and 19 s (2,916 k-points) on 4 vCPUs (AMD EPYC).", "Our DFT code, HSE06 single point with band energies, 2 runs (4 atoms, 196 k-points): 21 s (bands at 1 k-point) and 25 s (bands at 3 k-points) on 16 vCPUs (AMD EPYC).", "Our DFT code, HSE06 single point (4 atoms, 196 k-points): 13 s on 16 vCPUs (AMD EPYC).", "Our DFT code, r²SCAN single point with band energies (4 atoms, 256 k-points, bands at 4 k-points): 6 s on 4 vCPUs (AMD EPYC).", "Our DFT code, r²SCAN DFPT permittivity and Born charges with their ground state (4 atoms, 108 k-points): 81 s on 4 vCPUs (AMD EPYC).", "Our DFT code, r²SCAN DFPT Γ-point phonons with their ground state (4 atoms, 108 k-points): 3.5 min on 4 vCPUs (AMD EPYC).", "pydefect, finite-size charge corrections, 19 runs: 2 to 3 s each on 4 vCPUs, summing to 45 s.", "Its runs, timed or not, include those on the perfect crystal, and the semilocal search for the defect's structures."]}}